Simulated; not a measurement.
{"material": "Hf0.5Zr0.5O2 with Zn on 6.25% of the cation sites and W on 6.25% of the cation sites, stress-free", "series": ["Hf0.5Zr0.5O2 with 2 X on cation sites and 2 W on cation sites, in a cell of 32 formula units, stress-free: the element X changes", "Hf0.5Zr0.5O2 with n Zn on cation sites and n W on cation sites, in a cell of 32 formula units, stress-free: the number n changes", "Fluorite oxides with 2 Zn on cation sites and 2 W on cation sites, in a cell of 32 formula units, stress-free: the host changes"], "method": "Plane-wave PAW DFT in our DFT code, with static nuclei, in a neutral periodic cell of 32 formula units, Hf14Zr14Zn2W2O64. Structures were searched with the learned potential PET-MAD, which also proposed the steps, and relaxed on r²SCAN+rVV10's forces at the k-point (¼, ¼, ¼). Values in r²SCAN, PBEsol and LDA are each relaxed again in that functional, on its own lattice, and HSE06's are single points on the r²SCAN+rVV10 structures. Energies, gaps and charges are taken on four k-points that include Γ, after a search for lower electronic states, which also tries spin in the main method, and in the others if the gap is narrow. A gap is between the last filled and the first empty level there, a defect's included. The smooth cutoff is centred at 570 eV, or 510 eV in HSE06. The cell's edges are free and its angles held. The polar phase's long axis is a, its polar and spacer layers alternate along b, and its polar axis is c. Space groups are those of the pure oxides. The starting state was tested for a plateau by relaxing its atoms further, towards 0.001 eV/Å, and then its cell if they moved, and any fall of over 0.5 meV per formula unit was kept. The reversed states and any minimum on a route weren't tested so. The cations are in one fixed quasi-random arrangement. Coordinations are Hoppe's effective ones, with their weighted bond lengths. The dopants' and vacancies' sites aren't searched again in the reversed state, so it can differ in energy. Uniform reversal is a climbing elastic band on which the rows of anions along c are held in step, as is the ions' net shift along a and b. The atoms are otherwise free. A barrier is its top over the starting state. That top wasn't tested for a second unstable direction, so a lower way may lie beside it. The polarisation is half the charge that a reversal moves along c, by Berry phases. Those phases, and the images' and the reversed state's energies, are at (¼, ¼, ¼). The steepest slope is the field along c at which the band's own path would run downhill throughout. Nothing is relaxed in a field, so it only estimates the intrinsic coercive field. Real films switch by nuclei and moving walls, at lower fields. The free path holds no atoms, and its barrier depends on the cell's size. It was searched with PET-MAD, on which its way between the saddles rests. The other methods have only the saddle that is highest in the main one.", "known_errors": ["The checks against measurements give mean differences, for r²SCAN+rVV10 unless another method is named. Our marks were set beforehand. A value's is in brackets, and changes between compositions or stresses have to be within 50% of their size, with 80% going the right way.", "The polarisation by the tetragonal route, against spontaneous ones inferred from Y-doped HfO2 films: 12% off on 3 values (mark 20%). This met our marks.", "That polarisation, against √3 times the remanent one of (111) HfO2 films with Ce, Y or Zr: 2.1 times as large on 5 values (mark 20%); the changes are 46% off; 2 of 2 go the right way. This missed our marks. A remanent value counts only the part of a film that is polar and switches.", "The steepest slope of a uniform reversal's energy against its polarisation, on the route where it's least, against the coercive fields along c of (111) HfO2 films with Ce, Y or Zr: 7.7 times as large on 5 values (mark 50%). This missed our marks. Films switch by nuclei and moving walls.", "Barriers have no measured values. Other dopants weren't checked, nor the effects of vacancies or strain.", "VASP's r²SCAN+rVV10 differs by 4% on 22 barriers (of 74 meV per formula unit on average).", "In undoped crystals, on 24 barriers (of 106 meV per formula unit on average), the differences from the RPA are 5% for r²SCAN+rVV10, 7% for r²SCAN, 5% for PBEsol, 9% for LDA and 12% for HSE06.", "The free path is searched twice, the second time harder, and the lower sound one is kept. ", "Our DFT code warns that the Berry phases' mesh is coarse, but 2×2×4 k-points changed 15 polarisations by 0.3% at most.", "Another quasi-random arrangement of the dopants changed 48 uniform barriers by 11% on average, and 37 meV per formula unit at most."], "starting_state": {"r²SCAN+rVV10": {"a_b_c_A": [5.243, 5.017, 5.052], "volume_per_cation_site_A3": 33.22, "by_element": {"Zn": {"coordination": 5.4, "bond_A": 2.115, "bader_charge_e": 1.41}, "Hf": {"coordination": 6.6, "bond_A": 2.125, "bader_charge_e": 2.73}, "Zr": {"coordination": 6.6, "bond_A": 2.139, "bader_charge_e": 2.69}, "W": {"coordination": 6.3, "bond_A": 1.968, "bader_charge_e": 3.14}, "O": {"coordination": 3.3, "bond_A": 2.114, "bader_charge_e": -1.33}}, "mean_anion_shifts_from_fluorite_A": {"tetragonal_along_a": 0.362, "polar_along_c": 0.276, "antipolar_along_c": 0.285}}, "gap_eV": {"r²SCAN+rVV10": 2.85, "HSE06": 3.95}}, "uniform_reversal": {"by the tetragonal structure": {"motion": "The threefold oxygens go back through their fluorite sites, and the same layers end polar.", "barrier_meV_per_formula_unit": {"r²SCAN+rVV10": 38.6, "r²SCAN": 38.4, "PBEsol": 45.0, "LDA": 39.2, "HSE06": 31.6}, "polarisation_uC_per_cm2": {"r²SCAN+rVV10": 52.7, "r²SCAN": 49.9, "PBEsol": 52.9, "LDA": 55.6}, "steepest_slope_as_a_field_there_and_back_MV_per_cm": {"r²SCAN+rVV10": [7.7, 11.4], "r²SCAN": [9.3, 12.1], "PBEsol": [8.4, 14.7], "LDA": [9.2, 12.3]}, "reversed_state's_energy_meV_per_formula_unit": {"r²SCAN+rVV10": -4.0, "r²SCAN": -3.9, "PBEsol": -3.7, "LDA": -3.8}, "r²SCAN+rVV10": {"tetragonal_minimum": "yes", "anions'_mean_travel_against_the_cations_A": 0.551, "effective_charge_of_an_anion_over_that_travel_e": -1.98, "images": {"charge_switched_uC_per_cm2": [0.0, 6.9, 14.4, 22.0, 30.7, 39.1, 48.6, 59.6, 71.9, 79.9, 89.0, 97.5, 105.4], "energy_meV_per_formula_unit": [0.0, 5.9, 17.6, 27.2, 31.2, 29.2, 26.2, 33.3, 38.8, 37.3, 24.6, 5.1, -4.0], "largest_force_left_eV_per_A": 0.06}}, "top": {"r²SCAN+rVV10": {"a_b_c_A": [5.246, 5.062, 5.051], "volume_per_cation_site_A3": 33.53, "by_element": {"Zn": {"coordination": 4.6, "bond_A": 2.058, "bader_charge_e": 1.4}, "Hf": {"coordination": 6.3, "bond_A": 2.12, "bader_charge_e": 2.73}, "Zr": {"coordination": 6.2, "bond_A": 2.128, "bader_charge_e": 2.69}, "W": {"coordination": 5.0, "bond_A": 1.893, "bader_charge_e": 3.12}, "O": {"coordination": 3.0, "bond_A": 2.097, "bader_charge_e": -1.33}}, "mean_anion_shifts_from_fluorite_A": {"tetragonal_along_a": 0.336, "polar_along_c": -0.099, "antipolar_along_c": -0.087}}, "gap_eV": {"r²SCAN+rVV10": 3.1, "HSE06": 4.2}}}, "with the layers changing roles": {"motion": "The spacer layers turn polar as the polar ones turn into spacers. Halfway is the Pbcn structure, or the tetragonal one where the antipolar shift vanishes.", "barrier_meV_per_formula_unit": {"r²SCAN+rVV10": 71.9, "r²SCAN": 45.7, "PBEsol": 72.1, "HSE06": 35.3}, "HSE06_along_the_band": {"about": "The r²SCAN+rVV10 top is image 8, where the start is 0. HSE06 was run on each inner image whose r²SCAN+rVV10 energy over the start is positive and exceeds 80% of HSE06's at that top, and its highest counts as its top. Its own path wasn't relaxed.", "energy_by_image_meV_per_formula_unit": {"2": 18.9, "3": 27.2, "4": 18.6, "5": 5.1, "6": -4.9, "7": 10.8, "8": 29.3, "9": 35.3, "10": 27.1}}, "another_way": "In r²SCAN+rVV10 this band keeps an antipolar shift halfway, as the Pbcn structure does. A second band to the same state, begun by the tetragonal structure, has a barrier of 56.1 meV per formula unit. So this route's other values aren't for the lowest way to that state.", "polarisation_uC_per_cm2": {"r²SCAN+rVV10": 53.1, "r²SCAN": 50.2, "PBEsol": 53.3, "LDA": 55.9}, "steepest_slope_as_a_field_there_and_back_MV_per_cm": {"r²SCAN+rVV10": [12.7, 11.4], "r²SCAN": [14.8, 8.3], "PBEsol": [12.9, 11.4]}, "reversed_state's_energy_meV_per_formula_unit": {"r²SCAN+rVV10": 6.8, "r²SCAN": 7.2, "PBEsol": 6.8, "LDA": 6.9}, "no_field": "In LDA the band takes another way, or is too irregular for one.", "antipolar_shift_near_halfway_A": {"r²SCAN+rVV10": 0.38, "r²SCAN": 0.38, "PBEsol": 0.38, "LDA": 0.02}, "r²SCAN+rVV10": {"anions'_mean_travel_against_the_cations_A": 0.554, "effective_charge_of_an_anion_over_that_travel_e": -1.99, "images": {"charge_switched_uC_per_cm2": [0.0, 10.1, 21.1, 31.7, 41.4, 47.5, 52.4, 55.8, 62.3, 72.8, 84.2, 96.0, 106.1], "energy_meV_per_formula_unit": [0.0, 11.8, 38.7, 60.7, 66.2, 63.7, 60.9, 66.7, 71.9, 65.5, 44.4, 17.9, 6.8], "largest_force_left_eV_per_A": 0.04}}, "top": {"r²SCAN+rVV10": {"a_b_c_A": [5.51, 5.002, 5.115], "volume_per_cation_site_A3": 35.24, "by_element": {"Zn": {"coordination": 5.6, "bond_A": 2.118, "bader_charge_e": 1.42}, "Hf": {"coordination": 5.6, "bond_A": 2.076, "bader_charge_e": 2.73}, "Zr": {"coordination": 5.7, "bond_A": 2.098, "bader_charge_e": 2.7}, "W": {"coordination": 5.5, "bond_A": 1.905, "bader_charge_e": 3.17}, "O": {"coordination": 2.8, "bond_A": 2.068, "bader_charge_e": -1.33}}, "mean_anion_shifts_from_fluorite_A": {"tetragonal_along_a": 0.482, "polar_along_c": -0.057, "antipolar_along_c": 0.301}}, "gap_eV": {"r²SCAN+rVV10": 3.04, "HSE06": 4.18}}}, "across the cation planes": {"motion": "The threefold oxygens go on through a plane of cations, by the Pbcm structure. That moves charge the opposite way to the other two routes.", "barrier_meV_per_formula_unit": {"r²SCAN+rVV10": 130.5, "r²SCAN": 142.8, "PBEsol": 133.3, "LDA": 130.5, "HSE06": 160.0}, "polarisation_uC_per_cm2": {"r²SCAN+rVV10": 69.0, "r²SCAN": 71.0, "PBEsol": 69.0, "LDA": 68.5}, "steepest_slope_as_a_field_there_and_back_MV_per_cm": {"r²SCAN+rVV10": [14.9, 13.9], "r²SCAN": [15.9, 14.7], "PBEsol": [15.7, 14.6], "LDA": [15.6, 14.6]}, "reversed_state's_energy_meV_per_formula_unit": {"r²SCAN+rVV10": 2.9, "r²SCAN": 3.3, "PBEsol": 2.7, "LDA": 2.1}, "r²SCAN+rVV10": {"anions'_mean_travel_against_the_cations_A": 0.713, "effective_charge_of_an_anion_over_that_travel_e": -2.01, "images": {"charge_switched_uC_per_cm2": [0.0, 8.6, 19.7, 33.5, 50.0, 68.1, 86.7, 103.4, 117.5, 128.9, 138.0], "energy_meV_per_formula_unit": [0.0, 9.4, 38.5, 80.1, 116.3, 130.5, 115.5, 80.5, 41.4, 12.3, 2.9], "largest_force_left_eV_per_A": 0.08}}, "top": {"r²SCAN+rVV10": {"a_b_c_A": [5.249, 4.961, 4.987], "volume_per_cation_site_A3": 32.47, "by_element": {"Zn": {"coordination": 5.2, "bond_A": 2.102, "bader_charge_e": 1.4}, "Hf": {"coordination": 6.4, "bond_A": 2.123, "bader_charge_e": 2.72}, "Zr": {"coordination": 6.2, "bond_A": 2.126, "bader_charge_e": 2.67}, "W": {"coordination": 5.7, "bond_A": 1.922, "bader_charge_e": 3.11}, "O": {"coordination": 3.0, "bond_A": 2.091, "bader_charge_e": -1.32}}, "mean_anion_shifts_from_fluorite_A": {"tetragonal_along_a": 0.367, "polar_along_c": 0.619, "antipolar_along_c": 0.617}}, "gap_eV": {"r²SCAN+rVV10": 2.74, "HSE06": 3.83}}}}, "easiest_uniform_route": {"r²SCAN+rVV10": "by the tetragonal structure", "r²SCAN": "by the tetragonal structure", "PBEsol": "by the tetragonal structure", "HSE06": "by the tetragonal structure", "note": "r²SCAN+rVV10 counts the second band with the layers changing roles. The other methods have only the first bands."}, "lowest_free_path_found": {"search": "PET-MAD relaxed 14 paths, towards 3 reversed states. The one that was kept, by its r²SCAN+rVV10 top, began as the route by the tetragonal structure, taken as a moving front. It has 3 high summits in PET-MAD, of which r²SCAN+rVV10 refined 1. No path began from the second, lower band with the layers changing roles, which might have led to a lower one.", "barrier_meV_per_formula_unit": {"r²SCAN+rVV10": 29.2, "r²SCAN": 25.8, "PBEsol": 27.8, "LDA": 24.0, "HSE06": 25.5}, "r²SCAN+rVV10": {"barrier_eV_per_cell": 0.93, "barrier_over_the_lowest_uniform_one": 0.76, "rows_of_oxygen_at_the_top": {"under a fifth of the way": 0, "on their way": 8, "over four fifths of the way": 0}}, "top": {"r²SCAN+rVV10": {"a_b_c_A": [5.21, 5.063, 5.054], "volume_per_cation_site_A3": 33.33, "by_element": {"Zn": {"coordination": 4.5, "bond_A": 2.046, "bader_charge_e": 1.4}, "Hf": {"coordination": 6.4, "bond_A": 2.127, "bader_charge_e": 2.73}, "Zr": {"coordination": 6.4, "bond_A": 2.135, "bader_charge_e": 2.69}, "W": {"coordination": 5.2, "bond_A": 1.901, "bader_charge_e": 3.12}, "O": {"coordination": 3.1, "bond_A": 2.102, "bader_charge_e": -1.33}}, "mean_anion_shifts_from_fluorite_A": {"tetragonal_along_a": 0.314, "polar_along_c": 0.009, "antipolar_along_c": -0.035}}, "gap_eV": {"r²SCAN+rVV10": 3.2, "HSE06": 4.28}}}, "changes": {"from": "Hf0.5Zr0.5O2, stress-free", "the barrier to uniform reversal by the tetragonal structure, in meV per formula unit": {"r²SCAN+rVV10": -23.6, "r²SCAN": -22.7, "PBEsol": -14.2, "LDA": -17.7, "HSE06": -27.8, "methods_agree_on_the_sign": "yes"}, "the barrier to uniform reversal with the layers changing roles, in meV per formula unit": {"r²SCAN+rVV10": -26.4, "r²SCAN": -24.4, "PBEsol": -25.2, "HSE06": -19.0, "methods_agree_on_the_sign": "yes among these, but there is no value in LDA"}, "the barrier to uniform reversal across the cation planes, in meV per formula unit": {"r²SCAN+rVV10": -17.7, "r²SCAN": -19.0, "PBEsol": -19.1, "LDA": -17.8, "HSE06": -21.5, "methods_agree_on_the_sign": "yes"}, "the barrier on the lowest free path found, in meV per formula unit": {"r²SCAN+rVV10": -27.6, "r²SCAN": -35.6, "PBEsol": -28.5, "LDA": -31.9, "methods_agree_on_the_sign": "yes", "note": "The two paths lead to different reversed states, by different routes, which the methods can rank differently."}, "the polarisation that reverses by the tetragonal structure, in μC/cm²": {"r²SCAN+rVV10": -1.1, "r²SCAN": -2.1, "PBEsol": -1.6, "LDA": -1.1, "methods_agree_on_the_sign": "yes"}, "the polarisation that reverses across the cation planes, in μC/cm²": {"r²SCAN+rVV10": 1.7, "r²SCAN": 2.5, "PBEsol": 2.0, "LDA": 1.8, "methods_agree_on_the_sign": "yes"}}, "r²SCAN+rVV10_structure_at_the_top_by_the_tetragonal_structure": {"cell_A": [[10.492, 0.0, 0.0], [0.0, 10.123, 0.0], [0.0, 0.0, 10.102]], "fractional_positions": {"Zn": "0.0010 0.9937 0.0298; 0.5116 0.5008 0.5213", "Hf": "0.9856 0.0103 0.5255; 0.0084 0.2386 0.7868; 0.9990 0.5060 0.5217; 0.9996 0.7582 0.2696; 0.2381 0.2426 0.5374; 0.2291 0.7579 0.5181; 0.5036 0.2548 0.2812; 0.5004 0.2592 0.7661; 0.5027 0.5006 0.0158; 0.5137 0.7424 0.2793; 0.7621 0.0165 0.7846; 0.7300 0.2459 0.0295; 0.7364 0.2443 0.5277; 0.7445 0.7543 0.0232", "Zr": "0.9917 0.2338 0.2620; 0.9972 0.4894 0.0244; 0.0047 0.7509 0.7858; 0.2652 0.0037 0.2690; 0.2503 0.0003 0.7778; 0.2439 0.2359 0.0296; 0.2449 0.4907 0.7727; 0.2492 0.7389 0.0244; 0.5021 0.0021 0.0217; 0.4878 0.0035 0.5261; 0.7534 0.9956 0.2716; 0.7661 0.5025 0.2756; 0.7649 0.5006 0.7633; 0.7505 0.7507 0.5234", "W": "0.2687 0.5044 0.2863; 0.5004 0.7340 0.7609", "O": "0.1472 0.1128 0.1582; 0.0946 0.1426 0.4107; 0.1384 0.1145 0.6533; 0.1065 0.1105 0.9047; 0.0867 0.3463 0.1282; 0.1815 0.3932 0.3942; 0.0914 0.3634 0.6368; 0.1554 0.3571 0.8887; 0.1733 0.5889 0.1516; 0.1037 0.6287 0.3904; 0.1550 0.6141 0.6394; 0.1040 0.6132 0.9027; 0.0969 0.8393 0.1177; 0.1510 0.8798 0.3771; 0.0764 0.8579 0.6226; 0.1762 0.8431 0.8655; 0.3992 0.1370 0.1484; 0.3487 0.1444 0.3978; 0.3892 0.1346 0.6502; 0.3532 0.1105 0.9049; 0.3309 0.3880 0.1558; 0.4217 0.4160 0.3739; 0.3447 0.3754 0.6481; 0.4008 0.3696 0.9035; 0.4102 0.6353 0.1350; 0.3412 0.6482 0.3735; 0.4091 0.6468 0.6336; 0.3578 0.6231 0.8770; 0.3438 0.8924 0.1176; 0.4099 0.8872 0.3774; 0.3252 0.8971 0.6188; 0.4262 0.8657 0.8648; 0.6392 0.1162 0.1544; 0.5938 0.1259 0.4086; 0.6388 0.1198 0.6567; 0.5967 0.1408 0.9037; 0.5808 0.3602 0.1283; 0.6738 0.3510 0.3665; 0.5986 0.3722 0.6348; 0.6540 0.3912 0.8911; 0.6574 0.6134 0.1392; 0.6114 0.6185 0.3998; 0.6533 0.6430 0.6671; 0.5902 0.6467 0.8962; 0.5948 0.8640 0.1417; 0.6510 0.8696 0.3944; 0.5704 0.8626 0.6489; 0.6645 0.8949 0.9045; 0.8850 0.1141 0.1473; 0.8452 0.1278 0.4024; 0.8927 0.1430 0.6502; 0.8473 0.1602 0.8933; 0.8396 0.3780 0.1245; 0.9300 0.3945 0.3666; 0.8380 0.4003 0.6060; 0.9165 0.4014 0.8607; 0.9145 0.6151 0.1554; 0.8578 0.6337 0.4018; 0.9041 0.6364 0.6485; 0.8487 0.6402 0.8984; 0.8446 0.8600 0.1516; 0.9039 0.8861 0.3880; 0.8250 0.9034 0.6284; 0.9145 0.9009 0.8766"}}, "notes_on_the_results": {"doubts": ["In LDA the band with the layers changing roles settled on another way than in r²SCAN+rVV10, so its top (57.6 meV per formula unit) isn't counted as this route's barrier."]}, "run_times": ["tighter r²SCAN+rVV10 relaxations of the phases in our DFT code, 13 runs (96 atoms): 53 to 92 s each on 8 vCPUs (AMD EPYC 9755).", "one route's r²SCAN+rVV10 relaxations and elastic bands in our DFT code, with starts and steps from PET-MAD, 5 runs (96 atoms): 695 to 1,643 s each on 8 vCPUs (AMD EPYC 9755).", "a search for paths with PET-MAD, and its r²SCAN+rVV10 saddles in our DFT code, 2 runs (96 atoms): 1,380 to 1,852 s each on 16 vCPUs (Intel Xeon 6975P-C).", "r²SCAN+rVV10 single points in our DFT code, with a search for lower electronic states and Bader charges (96 atoms): 2,062 s on 8 vCPUs (AMD EPYC 9755).", "the phases, bands and saddle relaxed again in r²SCAN, in our DFT code, with steps from PET-MAD (96 atoms): 2,872 s on 8 vCPUs (AMD EPYC 9755).", "tighter r²SCAN relaxations of the phases in our DFT code (96 atoms): 290 s on 8 vCPUs (AMD EPYC 9755).", "r²SCAN single points in our DFT code, with a search for lower electronic states (96 atoms): 841 s on 8 vCPUs (AMD EPYC 9755).", "the phases, bands and saddle relaxed again in PBEsol, in our DFT code, with steps from PET-MAD (96 atoms): 1,821 s on 8 vCPUs (AMD EPYC 9755).", "tighter PBEsol relaxations of the phases in our DFT code (96 atoms): 240 s on 8 vCPUs (AMD EPYC 9755).", "PBEsol single points in our DFT code, with a search for lower electronic states (96 atoms): 263 s on 8 vCPUs (AMD EPYC 9755).", "the phases, bands and saddle relaxed again in LDA, in our DFT code, with steps from PET-MAD (96 atoms): 3,257 s on 8 vCPUs (AMD EPYC 9755).", "tighter LDA relaxations of the phases in our DFT code (96 atoms): 152 s on 8 vCPUs (AMD EPYC 9755).", "LDA single points in our DFT code, with a search for lower electronic states (96 atoms): 149 s on 8 vCPUs (AMD EPYC 9755).", "HSE06 single points in our DFT code, with a search for lower electronic states, 2 runs (96 atoms): 80 to 85 s each on one H100.", "r²SCAN+rVV10 single points in our DFT code, with a search for lower electronic states and Berry phases (96 atoms): 2,702 s on 8 vCPUs (AMD EPYC 9755).", "r²SCAN single points in our DFT code, with a search for lower electronic states and Berry phases (96 atoms): 2,358 s on 8 vCPUs (AMD EPYC 9755).", "PBEsol single points in our DFT code, with a search for lower electronic states and Berry phases (96 atoms): 601 s on 8 vCPUs (AMD EPYC 9755).", "LDA single points in our DFT code, with a search for lower electronic states and Berry phases (96 atoms): 586 s on 8 vCPUs (AMD EPYC 9755).", "r²SCAN+rVV10 single points in our DFT code, with a search for lower electronic states, 3 runs (96 atoms): 255 to 351 s each on 8 vCPUs (AMD EPYC 9755, Intel Xeon 6975P-C)."]}